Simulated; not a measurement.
{"formula": "Cs3CaHg2Cl9", "space_group": "P-3m1", "property": "electric field gradients and quadrupole couplings", "method": {"name": "r²SCAN+rVV10", "program": "dft", "known_error": "These runs use's own PAW data, which differ from the ground state's."}, "notes": ["The gradients are for atoms at rest. Vzz is the tensor's principal value of largest size. A coupling is the size of eQVzz/h, for the isotope's tabulated quadrupole moment Q (Stone, IAEA, INDC(NDS)-0833, 2021). A site's number counts its element's sites in the structure's order.", "Spin–orbit coupling is left out, which can move the gradients at and beside Hg. In our tests it moved some heavy elements' by next to nothing, and Bi's in Bi₂Se₃ by over half.", "We haven't compared a gradient at Hg with measurement, so the known error doesn't cover it.", "The remaining notes are on the crystal's structure and ground state.", "The gap of a halide in r²SCAN+rVV10 is typically 25 to 35% too narrow, by our tests."], "values": {"sites": {"Cs1": {"Vzz_1e21_V_per_m2": 0.24, "asymmetry": 0.0, "isotope": "133Cs", "quadrupole_coupling_size_MHz": 0.02, "highest_NQR_line_MHz": 0.004}, "Cs2": {"Vzz_1e21_V_per_m2": -0.104, "asymmetry": 0.0, "isotope": "133Cs", "quadrupole_coupling_size_MHz": 0.0087, "highest_NQR_line_MHz": 0.0019}, "Ca": {"Vzz_1e21_V_per_m2": 0.061, "asymmetry": 0.0, "isotope": "43Ca", "quadrupole_coupling_size_MHz": 0.06, "highest_NQR_line_MHz": 0.013}, "Hg": {"Vzz_1e21_V_per_m2": -0.074, "asymmetry": 0.0, "Vzz_axis": "along c", "isotope": "201Hg", "quadrupole_coupling_size_MHz": 0.696, "highest_NQR_line_MHz": 0.348}, "Cl1": {"Vzz_1e21_V_per_m2": 16.7, "asymmetry": 0.0, "isotope": "35Cl", "quadrupole_coupling_size_MHz": 32.9, "highest_NQR_line_MHz": 16.5}, "Cl2": {"Vzz_1e21_V_per_m2": 9.61, "asymmetry": 0.0, "isotope": "35Cl", "quadrupole_coupling_size_MHz": 19.0, "highest_NQR_line_MHz": 9.49}}}, "structure": {"cell": {"a": 7.51, "c": 9.2}, "sites": [["Cs", "1a", 0, 0, 0], ["Cs", "2d", "1/3", "2/3", 0.33], ["Ca", "1b", 0, 0, 0.5], ["Hg", "2d", "1/3", "2/3", 0.8353], ["Cl", "3e", 0.5, 0, 0], ["Cl", "6i", 0.168, 0.832, 0.6683]], "relaxed_in": "r²SCAN+rVV10", "starting_structure": "a calculated one from the Alexandria database"}, "ground_state": {"method": "r²SCAN+rVV10", "program": "dft", "energy_above_hull_meV_per_atom": 11, "magnetic_order": "none"}, "run_times": {"this_property": ["r²SCAN+rVV10 single point with electric field gradients (15 atoms, 100 k-points): 23 s on 4 vCPUs (Intel Xeon)."]}}